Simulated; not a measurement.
{"formula": "Pd4AgAu", "space_group": "P2/c", "property": "Mössbauer parameters", "of": {"nucleus": "197Au"}, "method": {"name": "r²SCAN", "program": "dft", "known_error": "Those of linear gold(I) were 11 to 38% too small, and those of square-planar gold(III) up to 1.9 mm/s off, most of all where the measured one is near zero. These runs use the DFT code's usual PAW data, as the ground state did."}, "notes": ["The hyperfine field rests on the calculated magnetic order, leaves out its orbital and dipolar parts, which can be as large, and isn't given as a value. It has hardly been tested at this nucleus, and may be several times off.", "Spin–orbit coupling is left out, which can move the gradients at and beside Au. In our tests it moved some heavy elements' by next to nothing, and Bi's in Bi₂Se₃ by over half.", "The gradients are those of the magnetic state, whose order, uneven filling of the orbitals or slight distortion can give a site a gradient or an asymmetry that the structure's symmetry forbids."], "caution": "The crystal's structure or ground state is in some doubt; see the notes after the results.", "structure": {"cell": {"a": 7.266, "b": 4.872, "c": 5.405, "beta": 98.61}, "sites": [["Pd", "4g", 0.1656, 0.0838, 0.414], ["Pd", "4g", 0.3332, 0.4133, 0.087], ["Ag", "2e", 0, 0.5861, 0.25], ["Au", "2f", 0.5, 0.9093, 0.25]], "relaxed_in": "r²SCAN", "starting_structure": "a calculated one from the Alexandria database"}, "values": {"sites": {"Au": {"isomer_shift_mm_per_s": null, "quadrupole_splitting_mm_per_s": 0.11, "Vzz_1e21_V_per_m2": 1.04, "asymmetry": 0.23, "Vzz_axis": "towards a neighbouring Pd", "contact_hyperfine_field_T": null}}}, "ground_state": {"method": "r²SCAN", "program": "dft", "energy_above_hull_meV_per_atom": 43, "magnetic_order": "ferromagnetic", "kind_of_order_is_decided_in_this_method": false}, "notes_on_the_results": {"notes": ["The parameters are for atoms at rest. Velocities are for the γ ray of 77.3 keV. The splitting has the sign of eQVzz, for the ground level's tabulated quadrupole moment Q of +547 mb (Stone, IAEA, INDC(NDS)-0833, 2021).", "At Au the isomer shift comes out as +0.69 mm/s.", "At Au, a coarser mesh of k-points changes the quadrupole splitting by 0.01 mm/s.", "At Au the calculation gives a contact hyperfine field of −7.0 T, counted as positive along the crystal's net spin moment.", "By Löwdin's projections in the DFT code, Au's d orbitals hold 9.72 electrons, and dxy + dx²−y² − (dxz + dyz)/2 − dz² is +0.01, with z along the axis of Vzz. These counts move charge from anions to cations, so they compare only between sites with like neighbours, and to about 0.03 electron. A positive imbalance makes Vzz more positive, but uneven p orbitals, which aren't counted, often outweigh it.", "The isomer shift is against a source in Pt, from the density at the nucleus by a straight line that is fitted to the measured shifts of 12 sites. It misses those by nearly a fifth of their range, so the shift isn't given as a value.", "The remaining notes are on the crystal's structure and ground state.", "The magnetic order is undecided, since the lowest states are too close to rank with confidence. DFT often gives a metal weak moments that the real one lacks, so this one's may not be real.", "We don't give the band gap with spin–orbit coupling, which is in doubt."]}, "run_times": {"this_property": ["r²SCAN single point with electric field gradients (12 atoms, 960 k-points, spin-polarised): 1.8 min on 16 vCPUs (Intel Xeon).", "r²SCAN single point with electric field gradients on a coarser k-mesh as a check (12 atoms, 450 k-points, spin-polarised): 69 s on 16 vCPUs (Intel Xeon).", "r²SCAN single point (12 atoms, 450 k-points, spin-polarised): 2.2 min on 16 vCPUs (Intel Xeon).", "Together these used 83 vCPU-minutes."]}}